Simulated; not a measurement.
{"formula": "Na3B3O4(OH)4", "space_group": "Cc", "property": "Bader charges", "method": {"name": "r²SCAN, with Bader's analysis of the density", "program": "our DFT code", "known_error": "In our tests on over 100 crystals, our DFT code's and VASP's mean charges of an element differed by 0.01 e in the median, and by about 0.3 e at most, in perchlorates, where our DFT code's match a calculation with all the electrons."}, "notes": ["Sites are numbered by element in the order of the structure's list, and are given only where an element's atoms differ by 0.05 e or more.", "A Bader charge is not an oxidation state: in a salt it's usually smaller, and in an alloy it also counts how the atoms share the space.", "Our own script averages the atoms' charges, and gives any maximum of the density on a bond between two like atoms of a non-metal or metalloid to those atoms.", "The remaining notes are on the crystal's structure and ground state.", "The gap in r²SCAN is typically 20 to 30% too narrow, by our tests."], "structure": {"cell": {"a": 12.804, "b": 7.696, "c": 6.932, "beta": 98.44}, "sites": [["Na", "4a", 0, 0.0122, 0], ["Na", "4a", 0.09, 0.4079, 0.4232], ["Na", "4a", 0.3447, 0.0905, 0.5342], ["H", "4a", 0.0459, 0.2728, 0.8571], ["H", "4a", 0.1473, 0.0405, 0.3159], ["H", "4a", 0.206, 0.2256, 0.8372], ["H", "4a", 0.3812, 0.2492, 0.8915], ["B", "4a", 0.1977, 0.2181, 0.1355], ["B", "4a", 0.2868, 0.4874, 0.6909], ["B", "4a", 0.3973, 0.2387, 0.1906], ["O", "4a", 0.1187, 0.1465, 0.2502], ["O", "4a", 0.1616, 0.1682, 0.9273], ["O", "4a", 0.1956, 0.4109, 0.1528], ["O", "4a", 0.2811, 0.3139, 0.7], ["O", "4a", 0.3003, 0.1469, 0.2062], ["O", "4a", 0.3846, 0.4294, 0.2186], ["O", "4a", 0.4352, 0.2119, 1.0004], ["O", "4a", 0.4769, 0.1684, 0.3455]], "relaxed_in": "r²SCAN", "starting_structure": "a measured one from the Crystallography Open Database"}, "values": {"mean_charges_e": {"Na": 0.89, "H": 0.62, "B": 2.42, "O": -1.55}, "charges_of_unlike_sites_e": {"O1": -1.46, "O2": -1.46, "O3": -1.65, "O4": -1.59, "O5": -1.65, "O6": -1.65, "O7": -1.47, "O8": -1.48}, "mean_basin_volumes_Å3": {"Na": 8.9, "H": 1.7, "B": 1.3, "O": 16.4}}, "ground_state": {"method": "r²SCAN", "program": "our DFT code", "energy_above_hull_meV_per_atom": 1, "magnetic_order": "none"}, "run_times": {"this_property": ["Our DFT code, r²SCAN single point with Bader charges (36 atoms, 135 k-points): 31 s on 16 vCPUs (AMD EPYC)."]}}